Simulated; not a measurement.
{"formula": "Cu2SiS3", "space_group": "Cc", "property": "lattice thermal conductivity", "of": {"temperature_K": 600}, "method": {"name": "the phonons' Boltzmann equation with three-phonon, four-phonon and isotope scattering, and wave-like tunnelling between branches, on forces from r²SCAN", "program": "The DFT code, phono3py 4.13 and FourPhonon 1.3, with our own scripts for the force constants", "known_error": "In our tests near 300 K, some in PBEsol, crystals that were too anharmonic for this method or had imaginary modes came out at 0.3 to 4 times the measured value."}, "notes": ["The crystal is taken as perfectly ordered, and any mixing of its elements on one kind of site, as in a solid solution, would usually lower the conductivity, and greatly if their masses differ widely.", "An element's sites are numbered in the order in which the structure lists them.", "Wavevectors q are in the reciprocal axes of the conventional cell.", "The remaining notes are on the crystal's structure and ground state.", "A crystal with this formula and space group has been made, but this one began from another, predicted structure, and needn't have the same arrangement of atoms.", "r²SCAN puts Cu's and Ag's filled d levels too high, so such a compound's gap is typically 0.6 to 1.1 eV too narrow, and can close."], "caution": "Some of these results are doubtful; see the notes after them.", "structure": {"cell": {"a": 10.975, "b": 6.319, "c": 7.01, "beta": 120.54}, "sites": [["Cu", "4a", 0, 0.0807, 0], ["Cu", "4a", 0.1671, 0.4139, 0.5263], ["Si", "4a", 0.3163, 0.0831, 0.9914], ["S", "4a", 0.1274, 0.0865, 0.3744], ["S", "4a", 0.2924, 0.4044, 0.9005], ["S", "4a", 0.4456, 0.0746, 0.3682]], "relaxed_in": "r²SCAN", "starting_structure": "a calculated one from the Alexandria database"}, "values": {"conductivity_W_per_m_K": null}, "ground_state": {"method": "r²SCAN", "program": "dft", "energy_above_hull_meV_per_atom": 22, "magnetic_order": "none"}, "notes_on_the_results": {"notes": ["The conductivity isn't settled, since at 600 K the calculated widths of its phonons are on average 8.0% of their frequencies, and we trust this perturbation theory only up to 8%. The fitted force constants give no imaginary phonon.", "The solution itself came to 1.90 W/(m K), as a mean over directions. That and the figures below may be far off, and count as no values. In our tests, crystals that were too anharmonic mostly came out at 0.4 to 0.9 times their measured conductivities, but CuI at 4 times. The force constants were fitted to the forces in 142 randomly displaced supercells, with Born charges found by perturbation theory with r²SCAN.", "By direction, the solution came to 1.75 W/(m K) along a, 1.76 along b and 2.18 along c, and its principal values are 1.72, 1.76 and 2.21. The lowest lies 14° from the normal to b and c.", "The heat capacity is 2.29 MJ/(m³ K). In displacements as large as classical thermal motion's, the cubic forces are 29% of the harmonic ones. The strongest bonds set that figure, which says little of a loosely held atom. Over all the modes, most of which carry little heat, the phonons' widths are on average 8.0% of their frequencies. Four-phonon collisions make 21% of the scattering of those that carry the heat.", "Half of the heat is carried by phonons below 36 cm⁻¹, and nine tenths below 68, in a spectrum that reaches 578 and whose widest gap runs from 405 to 464. Half is carried by free paths of over 52 nm, in modes that hold 0.19% of the heat capacity. Half is carried by phonons that are faster than 2.8 km/s, and half by those that live longer than 15 ps. These medians follow whichever modes still carry the heat, so more scattering can raise them.", "By frequency, in steps of 20 cm⁻¹ from zero, the shares of the heat are 14, 47, 25, 7, 1, 0, 0, 1 and 1%, with 5% above 180. By branch, counted from the lowest at each wavevector, the first 6 carry 36, 40, 15, 1, 1 and 0%, and the other 30 together 7%.", "These are the 8 modes with the largest shares of the heat on this mesh of 810 wavevectors, each with its number of equivalent wavevectors, its frequency, speed and lifetime, and their joint share: branch 2 at q = (1/5, 0, 0), ×2, 24 cm⁻¹, 3.6 km/s, 60 ps, 4.2%; branch 2 at q = (0, 1/9, 0), ×2, 18 cm⁻¹, 3.0 km/s, 91 ps, 4.1%; branch 2 at q = (0, 1/9, 1/9), ×4, 29 cm⁻¹, 3.3 km/s, 34 ps, 3.2%; branch 1 at q = (1/5, 1/9, −1/9), ×4, 25 cm⁻¹, 3.0 km/s, 38 ps, 3.1%; branch 1 at q = (1/5, 0, −1/9), ×2, 20 cm⁻¹, 3.3 km/s, 49 ps, 3.0%; branch 2 at q = (1/5, 1/9, −1/9), ×4, 27 cm⁻¹, 2.8 km/s, 40 ps, 3.0%; branch 2 at q = (1/5, 1/9, 0), ×4, 29 cm⁻¹, 3.2 km/s, 30 ps, 2.9%; branch 1 at q = (1/5, 0, 0), ×2, 21 cm⁻¹, 2.9 km/s, 59 ps, 2.8%. The modes nearest Γ also stand for the longer waves that the mesh misses, so their shares, and those of the lowest frequencies, depend on the mesh. The four-phonon rates are sampled at random, so the lifetime and share of a mode that is scattered mostly that way can be far off.", "It would be 26% higher without four-phonon scattering, the same with one isotope of each element, and the same by relaxation times, which treat every collision as resisting the flow. Tunnelling between modes gives 12% of it, or 0.22 W/(m K), which is left out of the shares of the heat above. Our own correction for the longest sound waves, which phono3py's mesh samples poorly, gives 19% of the conductivity. In grains of 100 nm, whose walls scatter every phonon, it is 1.21 W/(m K), or 64% as much. That includes 0.22 W/(m K) of tunnelling, which was calculated again with the walls' scattering added to the modes' widths. Of the heat in those grains, tunnelling aside, half is carried below 44 cm⁻¹ and nine tenths below 149, and the lowest three branches carry 85%. With tunnelling, the conductivity within such a grain is 1.15 W/(m K) along a, 1.09 along b and 1.45 along c. Tunnelling isn't calculated again for the mean values without four-phonon scattering and with one isotope of each element, but is held at 0.22 W/(m K).", "By the fitted force constants, the lowest optical mode at Γ is 67 cm⁻¹, moving the atoms mostly along a, with 76% of its kinetic energy on Cu (43% on Cu1 and 33% on Cu2) and 22% on S (13% on S2); and the lowest mode of the waves that double the cell, at q = (0, 0, 1/2), is 55 cm⁻¹, with 69% of its kinetic energy on Cu (35% on Cu1 and 34% on Cu2) and 26% on S (11% on S2). A mode can be low because its atoms are heavy, so these shares needn't show which atom is held most loosely.", "At 600 K its phonons are strongly damped. Heat then also shifts their frequencies, which is left out, and can change the value by a third or more.", "A separate calculation of its harmonic spectrum, by frozen waves, found no imaginary mode at its own wavevectors.", "The remaining notes are on the crystal's structure and ground state.", "Another structure of this formula, one from the Materials Project in space group Cc too but with its atoms arranged differently, lies 16 meV per atom below the crystal."]}, "run_times": {"this_property": ["Drawing of randomly displaced supercells: 2 s on 4 vCPUs (Intel Xeon).", "r²SCAN single point, 112 runs: from 8 s (48 atoms, 9 k-points) to 29 s (60 atoms, 18 k-points) on 16 vCPUs, summing to 23 min.", "r²SCAN single point, 34 runs (36 atoms): from 16 s (9 k-points) to 26 s (12 k-points) on 4 vCPUs (AMD EPYC), summing to 12 min.", "r²SCAN DFPT permittivity and Born charges with their ground state (12 atoms, 120 k-points, further k-points of its own for the field's response): 95 s on 16 vCPUs (AMD EPYC).", "phono3py and FourPhonon, phonon Boltzmann transport with three-phonon scattering and randomly sampled four-phonon processes, after a fit of force constants to given forces (12 atoms, 810 three-phonon q-points): 11 min on 16 vCPUs (AMD EPYC).", "Together these used 10 vCPU-hours."]}}